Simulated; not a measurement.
{"formula": "Ba3Ga2HfO8", "space_group": "P-3m1", "property": "electric field gradients and quadrupole couplings", "method": {"name": "r²SCAN", "program": "dft", "known_error": "In our tests on 74 crystals, 83 quadrupole couplings of various elements lay typically 10% from the measured ones, and within 25% four times in five, though small ones can be far off."}, "notes": ["The gradients are for atoms at rest. Vzz is the tensor's principal value of largest size. A coupling is the size of eQVzz/h, for the isotope's tabulated quadrupole moment Q (Stone, IAEA, INDC(NDS)-0833, 2021). A site's number counts its element's sites in the structure's order.", "Spin–orbit coupling is left out, which can move the gradients at and beside Hf. In our tests it moved some heavy elements' by next to nothing, and Bi's in Bi₂Se₃ by over half.", "The remaining notes are on the crystal's structure and ground state.", "The gap in r²SCAN is typically 20 to 30% too narrow, by our tests."], "structure": {"cell": {"a": 5.815, "c": 7.457}, "sites": [["Ba", "1a", 0, 0, 0], ["Ba", "2d", "1/3", "2/3", 0.3344], ["Ga", "2d", "1/3", "2/3", 0.7756], ["Hf", "1b", 0, 0, 0.5], ["O", "2d", "1/3", "2/3", 0.0127], ["O", "6i", 0.1654, 0.8346, 0.667]], "relaxed_in": "r²SCAN", "starting_structure": "a calculated one from the Alexandria database"}, "values": {"sites": {"Ba1": {"Vzz_1e21_V_per_m2": -8.49, "asymmetry": 0.0, "isotope": "137Ba", "quadrupole_coupling_size_MHz": 48.4, "highest_NQR_line_MHz": 24.2}, "Ba2": {"Vzz_1e21_V_per_m2": -7.14, "asymmetry": 0.0, "isotope": "137Ba", "quadrupole_coupling_size_MHz": 40.8, "highest_NQR_line_MHz": 20.4}, "Ga": {"Vzz_1e21_V_per_m2": -9.66, "asymmetry": 0.0, "Vzz_axis": "along c (towards a neighbouring O)", "isotope": "69Ga", "quadrupole_coupling_size_MHz": 39.9, "highest_NQR_line_MHz": 20.0}, "Hf": {"Vzz_1e21_V_per_m2": -5.88, "asymmetry": 0.0, "isotope": "177Hf", "quadrupole_coupling_size_MHz": 480, "highest_NQR_line_MHz": 103}, "O1": {"Vzz_1e21_V_per_m2": 5.6, "asymmetry": 0.0, "isotope": "17O", "quadrupole_coupling_size_MHz": 3.46, "highest_NQR_line_MHz": 1.04}, "O2": {"Vzz_1e21_V_per_m2": 4.87, "asymmetry": 0.02, "isotope": "17O", "quadrupole_coupling_size_MHz": 3.02, "highest_NQR_line_MHz": 0.905}}}, "ground_state": {"method": "r²SCAN", "program": "dft", "energy_above_hull_meV_per_atom": 47, "magnetic_order": "none"}, "notes_on_the_results": {"notes": ["By Löwdin's projections, Ga's p orbital along the axis of Vzz holds 0.48 electrons, and the two across it 0.45 each on average. These counts move charge from anions to cations, so they compare only between sites with like neighbours, and to about 0.03 electron. In our tests an imbalance of under 0.2 electron followed the gradient poorly."]}, "run_times": {"this_property": ["r²SCAN single point with electric field gradients (14 atoms, 240 k-points): 14 s on 4 vCPUs (AMD EPYC).", "r²SCAN single point (14 atoms, 240 k-points): 17 s on 4 vCPUs (AMD EPYC).", "Together these used 2.1 vCPU-minutes."]}}